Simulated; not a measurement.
{"series": "Core levels of the products of the adsorption of SiMe3Cl on bixbyite Y₂O₃(111)", "what_changes": "how the surface is ended", "about": "These values are gathered from the members' own records, and the series may have further members that aren't given here. A pair of members is compared in the methods that have both. The methods disagree on it if two put it in opposite orders, each by more than any stated margin, and it's otherwise too close to tell if one is within that margin. Signs are counted likewise. A percentage is null where the mean size is within the margin. Agreement between methods doesn't show that they're right.", "quantities": [{"quantity": "Si 2p3/2 binding energy from the clean face's vacuum level, in eV", "methods_and_checks": ["Plane-wave PAW DFT in VASP 6.6.1, as the difference of total energies with and without a core hole, corrected on a surface for the hole's periodic images. Each functional takes the same structure, which r²SCAN+rVV10 in our DFT code relaxed, mostly from a learned potential's proposal. Each element's binding energies are tied to one measured line, so the functionals' agreement on their size shows little, and it's their changes between members that test them. The runs have a frozen core, and on our test molecules r²SCAN's 2p shifts of Al, Si, P and S were on average 6 to 7% larger than all-electron PySCF's, by up to 0.6 eV, and some metals' were off by as large a share or more. A small shift whose initial- and final-state parts nearly cancel can be off by a larger one. A member with unlike atoms of an element gives the sort that its note names. Unless the quantity names an element, that atom can be of another element from one member to the next, as the one that binds comes first. Outside metals each face has its own zero, its vacuum level, so a change of binding energy between faces includes that of their potentials, and spectra wouldn't show it as it stands. Members can differ in their site and coverage, and their own records have the known errors."], "members": [{"member": "bare bixbyite Y₂O₃(111)", "note": "2p3/2 of Si in C3H9Si, bonded to 3 C, and to O of the surface; its sort is unchecked against measurements", "r²SCAN": 105.71, "HSE06": 105.74, "PBEsol": 105.66}, {"member": "fluorinated bixbyite Y₂O₃(111), with 3.1 bridging F per nm²", "note": "2p3/2 of Si in C3H9Si, bonded to 3 C, and to O of the surface; its sort is unchecked against measurements", "r²SCAN": 105.86, "HSE06": 105.91, "PBEsol": 105.81}, {"member": "hydroxylated bixbyite Y₂O₃(111), with 3.1 bridging OH per nm²", "note": "2p3/2 of Si in C3H9Si, bonded to 3 C, and to O of the surface; its sort is unchecked against measurements", "r²SCAN": 104.64, "HSE06": 104.66, "PBEsol": 104.61}], "agreement": {"margin": 0.1, "all methods": {"on_each_member's_sign": {"agree": 3, "disagree": 0}, "on_each_pair's_order": {"agree": 3, "disagree": 0}}, "HSE06 against r²SCAN": {"on_each_member's_sign": {"agree": 3, "disagree": 0}, "on_each_pair's_order": {"agree": 3, "disagree": 0}, "mean_difference": 0.0333, "mean_absolute_difference_as_percent_of_the_mean_size": 0.0, "mean_absolute_difference_in_changes_between_members_as_percent_of_their_mean_size": 2.5}, "PBEsol against r²SCAN": {"on_each_member's_sign": {"agree": 3, "disagree": 0}, "on_each_pair's_order": {"agree": 3, "disagree": 0}, "mean_difference": -0.0433, "mean_absolute_difference_as_percent_of_the_mean_size": 0.0, "mean_absolute_difference_in_changes_between_members_as_percent_of_their_mean_size": 1.6}}}, {"quantity": "shift from free SiMe3Cl's Si bonded to 3 C and Cl, in eV", "methods_and_checks": ["Plane-wave PAW DFT in VASP 6.6.1, as the difference of total energies with and without a core hole, corrected on a surface for the hole's periodic images. Each functional takes the same structure, which r²SCAN+rVV10 in our DFT code relaxed, mostly from a learned potential's proposal. Each element's binding energies are tied to one measured line, so the functionals' agreement on their size shows little, and it's their changes between members that test them. The runs have a frozen core, and on our test molecules r²SCAN's 2p shifts of Al, Si, P and S were on average 6 to 7% larger than all-electron PySCF's, by up to 0.6 eV, and some metals' were off by as large a share or more. A small shift whose initial- and final-state parts nearly cancel can be off by a larger one. A member with unlike atoms of an element gives the sort that its note names. Unless the quantity names an element, that atom can be of another element from one member to the next, as the one that binds comes first. Outside metals each face has its own zero, its vacuum level, so a change of binding energy between faces includes that of their potentials, and spectra wouldn't show it as it stands. Members can differ in their site and coverage, and their own records have the known errors."], "members": [{"member": "bare bixbyite Y₂O₃(111)", "note": "2p3/2 of Si in C3H9Si, bonded to 3 C, and to O of the surface; counted from free SiMe3Cl's Si bonded to 3 C and Cl; its sort is unchecked against measurements", "r²SCAN": -1.21, "HSE06": -1.21, "PBEsol": -1.23}, {"member": "fluorinated bixbyite Y₂O₃(111), with 3.1 bridging F per nm²", "note": "2p3/2 of Si in C3H9Si, bonded to 3 C, and to O of the surface; counted from free SiMe3Cl's Si bonded to 3 C and Cl; its sort is unchecked against measurements", "r²SCAN": -1.05, "HSE06": -1.04, "PBEsol": -1.08}, {"member": "hydroxylated bixbyite Y₂O₃(111), with 3.1 bridging OH per nm²", "note": "2p3/2 of Si in C3H9Si, bonded to 3 C, and to O of the surface; counted from free SiMe3Cl's Si bonded to 3 C and Cl; its sort is unchecked against measurements", "r²SCAN": -2.27, "HSE06": -2.29, "PBEsol": -2.29}], "agreement": {"margin": 0.1, "all methods": {"on_each_member's_sign": {"agree": 3, "disagree": 0}, "on_each_pair's_order": {"agree": 3, "disagree": 0}}, "HSE06 against r²SCAN": {"on_each_member's_sign": {"agree": 3, "disagree": 0}, "on_each_pair's_order": {"agree": 3, "disagree": 0}, "mean_difference": -0.00333, "mean_absolute_difference_as_percent_of_the_mean_size": 0.7, "mean_absolute_difference_in_changes_between_members_as_percent_of_their_mean_size": 2.5}, "PBEsol against r²SCAN": {"on_each_member's_sign": {"agree": 3, "disagree": 0}, "on_each_pair's_order": {"agree": 3, "disagree": 0}, "mean_difference": -0.0233, "mean_absolute_difference_as_percent_of_the_mean_size": 1.5, "mean_absolute_difference_in_changes_between_members_as_percent_of_their_mean_size": 0.8}}}, {"quantity": "Cl 2p3/2 binding energy from the clean face's vacuum level, in eV", "methods_and_checks": ["Plane-wave PAW DFT in VASP 6.6.1, as the difference of total energies with and without a core hole, corrected on a surface for the hole's periodic images. Each functional takes the same structure, which r²SCAN+rVV10 in our DFT code relaxed, mostly from a learned potential's proposal. Each element's binding energies are tied to one measured line, so the functionals' agreement on their size shows little, and it's their changes between members that test them. The runs have a frozen core, and on our test molecules r²SCAN's 2p shifts of Al, Si, P and S were on average 6 to 7% larger than all-electron PySCF's, by up to 0.6 eV, and some metals' were off by as large a share or more. A small shift whose initial- and final-state parts nearly cancel can be off by a larger one. A member with unlike atoms of an element gives the sort that its note names. Unless the quantity names an element, that atom can be of another element from one member to the next, as the one that binds comes first. Outside metals each face has its own zero, its vacuum level, so a change of binding energy between faces includes that of their potentials, and spectra wouldn't show it as it stands. Members can differ in their site and coverage, and their own records have the known errors."], "members": [{"member": "bare bixbyite Y₂O₃(111)", "note": "2p3/2 of Cl, bonded to 3 Y of the surface; its sort is unchecked against measurements", "r²SCAN": 203.21, "HSE06": 203.19, "PBEsol": 203.25}, {"member": "fluorinated bixbyite Y₂O₃(111), with 3.1 bridging F per nm²", "note": "2p3/2 of Cl, bonded to 2 Y of the surface; its sort is unchecked against measurements", "r²SCAN": 202.93, "HSE06": 202.91, "PBEsol": 203.0}, {"member": "hydroxylated bixbyite Y₂O₃(111), with 3.1 bridging OH per nm²", "note": "2p3/2 of Cl, bonded to 3 Y of the surface; its sort is unchecked against measurements", "r²SCAN": 202.28, "HSE06": 202.23, "PBEsol": 202.33}], "agreement": {"margin": 0.1, "all methods": {"on_each_member's_sign": {"agree": 3, "disagree": 0}, "on_each_pair's_order": {"agree": 3, "disagree": 0}}, "HSE06 against r²SCAN": {"on_each_member's_sign": {"agree": 3, "disagree": 0}, "on_each_pair's_order": {"agree": 3, "disagree": 0}, "mean_difference": -0.03, "mean_absolute_difference_as_percent_of_the_mean_size": 0.0, "mean_absolute_difference_in_changes_between_members_as_percent_of_their_mean_size": 3.2}, "PBEsol against r²SCAN": {"on_each_member's_sign": {"agree": 3, "disagree": 0}, "on_each_pair's_order": {"agree": 3, "disagree": 0}, "mean_difference": 0.0533, "mean_absolute_difference_as_percent_of_the_mean_size": 0.0, "mean_absolute_difference_in_changes_between_members_as_percent_of_their_mean_size": 3.2}}}, {"quantity": "shift from free SiMe3Cl's Cl bonded to Si, in eV", "methods_and_checks": ["Plane-wave PAW DFT in VASP 6.6.1, as the difference of total energies with and without a core hole, corrected on a surface for the hole's periodic images. Each functional takes the same structure, which r²SCAN+rVV10 in our DFT code relaxed, mostly from a learned potential's proposal. Each element's binding energies are tied to one measured line, so the functionals' agreement on their size shows little, and it's their changes between members that test them. The runs have a frozen core, and on our test molecules r²SCAN's 2p shifts of Al, Si, P and S were on average 6 to 7% larger than all-electron PySCF's, by up to 0.6 eV, and some metals' were off by as large a share or more. A small shift whose initial- and final-state parts nearly cancel can be off by a larger one. A member with unlike atoms of an element gives the sort that its note names. Unless the quantity names an element, that atom can be of another element from one member to the next, as the one that binds comes first. Outside metals each face has its own zero, its vacuum level, so a change of binding energy between faces includes that of their potentials, and spectra wouldn't show it as it stands. Members can differ in their site and coverage, and their own records have the known errors."], "members": [{"member": "bare bixbyite Y₂O₃(111)", "note": "2p3/2 of Cl, bonded to 3 Y of the surface; counted from free SiMe3Cl's Cl bonded to Si; its sort is unchecked against measurements", "r²SCAN": -2.11, "HSE06": -2.11, "PBEsol": -2.07}, {"member": "fluorinated bixbyite Y₂O₃(111), with 3.1 bridging F per nm²", "note": "2p3/2 of Cl, bonded to 2 Y of the surface; counted from free SiMe3Cl's Cl bonded to Si; its sort is unchecked against measurements", "r²SCAN": -2.39, "HSE06": -2.39, "PBEsol": -2.33}, {"member": "hydroxylated bixbyite Y₂O₃(111), with 3.1 bridging OH per nm²", "note": "2p3/2 of Cl, bonded to 3 Y of the surface; counted from free SiMe3Cl's Cl bonded to Si; its sort is unchecked against measurements", "r²SCAN": -3.04, "HSE06": -3.07, "PBEsol": -2.99}], "agreement": {"margin": 0.1, "all methods": {"on_each_member's_sign": {"agree": 3, "disagree": 0}, "on_each_pair's_order": {"agree": 3, "disagree": 0}}, "HSE06 against r²SCAN": {"on_each_member's_sign": {"agree": 3, "disagree": 0}, "on_each_pair's_order": {"agree": 3, "disagree": 0}, "mean_difference": -0.01, "mean_absolute_difference_as_percent_of_the_mean_size": 0.4, "mean_absolute_difference_in_changes_between_members_as_percent_of_their_mean_size": 3.2}, "PBEsol against r²SCAN": {"on_each_member's_sign": {"agree": 3, "disagree": 0}, "on_each_pair's_order": {"agree": 3, "disagree": 0}, "mean_difference": 0.05, "mean_absolute_difference_as_percent_of_the_mean_size": 2.0, "mean_absolute_difference_in_changes_between_members_as_percent_of_their_mean_size": 2.2}}}, {"quantity": "C 1s binding energy from the clean face's vacuum level, in eV", "methods_and_checks": ["Plane-wave PAW DFT in VASP 6.6.1, as the difference of total energies with and without a core hole, corrected on a surface for the hole's periodic images. Each functional takes the same structure, which r²SCAN+rVV10 in our DFT code relaxed, mostly from a learned potential's proposal. Each element's binding energies are tied to one measured line, so the functionals' agreement on their size shows little, and it's their changes between members that test them. The runs have a frozen core, and on our test molecules r²SCAN's 2p shifts of Al, Si, P and S were on average 6 to 7% larger than all-electron PySCF's, by up to 0.6 eV, and some metals' were off by as large a share or more. A small shift whose initial- and final-state parts nearly cancel can be off by a larger one. A member with unlike atoms of an element gives the sort that its note names. Unless the quantity names an element, that atom can be of another element from one member to the next, as the one that binds comes first. Outside metals each face has its own zero, its vacuum level, so a change of binding energy between faces includes that of their potentials, and spectra wouldn't show it as it stands. Members can differ in their site and coverage, and their own records have the known errors."], "members": [{"member": "bare bixbyite Y₂O₃(111)", "note": "1s of C in C3H9Si, bonded to 3 H and Si, and to Y of the surface; its sort is unchecked against measurements", "r²SCAN": 289.62, "HSE06": 289.68, "PBEsol": 289.61}, {"member": "fluorinated bixbyite Y₂O₃(111), with 3.1 bridging F per nm²", "note": "1s of C in C3H9Si, bonded to 3 H and Si; the mean of 1 at 288.97 and 2 at 289.40 in r²SCAN; its sort is unchecked against measurements", "r²SCAN": 289.25, "HSE06": 289.3, "PBEsol": 289.27}, {"member": "hydroxylated bixbyite Y₂O₃(111), with 3.1 bridging OH per nm²", "note": "1s of C in C3H9Si, bonded to 3 H and Si; the mean of 2 at 288.21 and 1 at 288.64 in r²SCAN; its sort is unchecked against measurements", "r²SCAN": 288.35, "HSE06": 288.37, "PBEsol": 288.38}], "agreement": {"margin": 0.1, "all methods": {"on_each_member's_sign": {"agree": 3, "disagree": 0}, "on_each_pair's_order": {"agree": 3, "disagree": 0}}, "HSE06 against r²SCAN": {"on_each_member's_sign": {"agree": 3, "disagree": 0}, "on_each_pair's_order": {"agree": 3, "disagree": 0}, "mean_difference": 0.0433, "mean_absolute_difference_as_percent_of_the_mean_size": 0.0, "mean_absolute_difference_in_changes_between_members_as_percent_of_their_mean_size": 3.1}, "PBEsol against r²SCAN": {"on_each_member's_sign": {"agree": 3, "disagree": 0}, "on_each_pair's_order": {"agree": 3, "disagree": 0}, "mean_difference": 0.0133, "mean_absolute_difference_as_percent_of_the_mean_size": 0.0, "mean_absolute_difference_in_changes_between_members_as_percent_of_their_mean_size": 3.1}}}, {"quantity": "shift from free SiMe3Cl's C bonded to 3 H and Si, in eV", "methods_and_checks": ["Plane-wave PAW DFT in VASP 6.6.1, as the difference of total energies with and without a core hole, corrected on a surface for the hole's periodic images. Each functional takes the same structure, which r²SCAN+rVV10 in our DFT code relaxed, mostly from a learned potential's proposal. Each element's binding energies are tied to one measured line, so the functionals' agreement on their size shows little, and it's their changes between members that test them. The runs have a frozen core, and on our test molecules r²SCAN's 2p shifts of Al, Si, P and S were on average 6 to 7% larger than all-electron PySCF's, by up to 0.6 eV, and some metals' were off by as large a share or more. A small shift whose initial- and final-state parts nearly cancel can be off by a larger one. A member with unlike atoms of an element gives the sort that its note names. Unless the quantity names an element, that atom can be of another element from one member to the next, as the one that binds comes first. Outside metals each face has its own zero, its vacuum level, so a change of binding energy between faces includes that of their potentials, and spectra wouldn't show it as it stands. Members can differ in their site and coverage, and their own records have the known errors."], "members": [{"member": "bare bixbyite Y₂O₃(111)", "note": "1s of C in C3H9Si, bonded to 3 H and Si, and to Y of the surface; counted from free SiMe3Cl's C bonded to 3 H and Si; its sort is unchecked against measurements", "r²SCAN": -0.52, "HSE06": -0.49, "PBEsol": -0.59}, {"member": "fluorinated bixbyite Y₂O₃(111), with 3.1 bridging F per nm²", "note": "1s of C in C3H9Si, bonded to 3 H and Si; the mean of 1 at -1.18 and 2 at -0.75 in r²SCAN; counted from free SiMe3Cl's C bonded to 3 H and Si; its sort is unchecked against measurements", "r²SCAN": -0.89, "HSE06": -0.87, "PBEsol": -0.93}, {"member": "hydroxylated bixbyite Y₂O₃(111), with 3.1 bridging OH per nm²", "note": "1s of C in C3H9Si, bonded to 3 H and Si; the mean of 2 at -1.94 and 1 at -1.51 in r²SCAN; counted from free SiMe3Cl's C bonded to 3 H and Si; its sort is unchecked against measurements", "r²SCAN": -1.79, "HSE06": -1.79, "PBEsol": -1.82}], "agreement": {"margin": 0.1, "all methods": {"on_each_member's_sign": {"agree": 3, "disagree": 0}, "on_each_pair's_order": {"agree": 3, "disagree": 0}}, "HSE06 against r²SCAN": {"on_each_member's_sign": {"agree": 3, "disagree": 0}, "on_each_pair's_order": {"agree": 3, "disagree": 0}, "mean_difference": 0.0167, "mean_absolute_difference_as_percent_of_the_mean_size": 1.6, "mean_absolute_difference_in_changes_between_members_as_percent_of_their_mean_size": 2.4}, "PBEsol against r²SCAN": {"on_each_member's_sign": {"agree": 3, "disagree": 0}, "on_each_pair's_order": {"agree": 3, "disagree": 0}, "mean_difference": -0.0467, "mean_absolute_difference_as_percent_of_the_mean_size": 4.4, "mean_absolute_difference_in_changes_between_members_as_percent_of_their_mean_size": 3.1}}}, {"quantity": "shift from the substrate's own line, of a surface atom that the species has changed, in eV", "methods_and_checks": ["Plane-wave PAW DFT in VASP 6.6.1, as the difference of total energies with and without a core hole, corrected on a surface for the hole's periodic images. Each functional takes the same structure, which r²SCAN+rVV10 in our DFT code relaxed, mostly from a learned potential's proposal. Each element's binding energies are tied to one measured line, so the functionals' agreement on their size shows little, and it's their changes between members that test them. The runs have a frozen core, and on our test molecules r²SCAN's 2p shifts of Al, Si, P and S were on average 6 to 7% larger than all-electron PySCF's, by up to 0.6 eV, and some metals' were off by as large a share or more. A small shift whose initial- and final-state parts nearly cancel can be off by a larger one. A member with unlike atoms of an element gives the sort that its note names. Unless the quantity names an element, that atom can be of another element from one member to the next, as the one that binds comes first. Outside metals each face has its own zero, its vacuum level, so a change of binding energy between faces includes that of their potentials, and spectra wouldn't show it as it stands. Members can differ in their site and coverage, and their own records have the known errors."], "members": [{"member": "bare bixbyite Y₂O₃(111)", "note": "3d5/2 of surface Y bonded to 5 O, and to Cl of the species; its sort is unchecked against measurements", "r²SCAN": 0.27, "HSE06": 0.27, "PBEsol": 0.24}, {"member": "fluorinated bixbyite Y₂O₃(111), with 3.1 bridging F per nm²", "note": "3d5/2 of surface Y bonded to 5 O, and to Cl of the species; its sort is unchecked against measurements", "r²SCAN": 0.2, "HSE06": 0.19, "PBEsol": 0.17}, {"member": "hydroxylated bixbyite Y₂O₃(111), with 3.1 bridging OH per nm²", "note": "3d5/2 of surface Y bonded to 5 O, and to Cl of the species; its sort is unchecked against measurements", "r²SCAN": 0.49, "HSE06": 0.49, "PBEsol": 0.44}], "agreement": {"margin": 0.1, "all methods": {"on_each_member's_sign": {"agree": 3, "disagree": 0}, "on_each_pair's_order": {"agree": 2, "disagree": 0, "too_close_to_tell": 1}}, "HSE06 against r²SCAN": {"on_each_member's_sign": {"agree": 3, "disagree": 0}, "on_each_pair's_order": {"agree": 2, "disagree": 0, "too_close_to_tell": 1}, "mean_difference": -0.00333, "mean_absolute_difference_as_percent_of_the_mean_size": 1.0, "mean_absolute_difference_in_changes_between_members_as_percent_of_their_mean_size": 3.4}, "PBEsol against r²SCAN": {"on_each_member's_sign": {"agree": 3, "disagree": 0}, "on_each_pair's_order": {"agree": 2, "disagree": 0, "too_close_to_tell": 1}, "mean_difference": -0.0367, "mean_absolute_difference_as_percent_of_the_mean_size": 11.5, "mean_absolute_difference_in_changes_between_members_as_percent_of_their_mean_size": 6.9}}}]}